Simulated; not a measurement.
{"material": "amorphous Al₇₄B₂₆ oxide", "family": "silicate glasses and oxynitrides", "design": {"base": "Al", "second": "B", "second_percent": 26, "third": null, "third_percent": 0, "fourth": null, "fourth_percent": 0, "nitrogen": 0}, "nominal_atomic_percent": {"Al": 29.6, "B": 10.4, "O": 60.0}, "method": "One cell of this glass, which learned potentials quenched from the melt and DFT then relaxed. One cell's values scatter about the glass's. Springs kept the hot anions from pairing. So fast a quench leaves more disorder than a real glass has, and the composition may really crystallise or unmix. VASP then calculated the cells in r²SCAN+rVV10 at one k-point, without spin. A cell counts as relaxed if no force is over 0.15 eV/Å. A learned potential proposes how the ions follow a strain or a field, and directions in which it slides are pinned. That can leave one cell's modulus a fifth too high. The moduli are Voigt's averages, an upper bound. Neighbours are counted within 1.32 times the cation's usual distance to its three nearest anions, and their means are over the cations. The mean bond length averages each kind of bond's median. The formation energy is from the elements' crystals and molecules, whose runs had their own cutoff and k-meshes, with no correction. The electrons' responses are plain r²SCAN's. The spectrum is of independent electrons on a finer mesh, with the empty bands raised by HSE06's shift. Tauc's line is fitted where α is 30,000 to 200,000 per cm, and no gap is given where it ends well below the cells' lowest transitions. The index is at 633 nm, from ε∞ in a finite field, with that spectrum's dispersion.", "check_against_measurements": {"summary": "Against measurements on dense films and bulk glasses of oxides and oxynitrides, this method's mean error, and its root-mean-square error in a change, were: density 1% low and 5% (45 cases); Young's modulus 18% low and 21% (29 cases); index 1% high and 3% (34 cases); dielectric constant κ 3% low and 37% (76 cases); Tauc gap 13% low and 23% (31 cases, and 1 with no value). Over amorphous materials of all sorts, they were 1% high and 2% for 50 bond lengths, and 1% high and 13% for 53 coordination numbers. No formation energy or thermal conductivity was compared.", "properties": {"density": {"bar": "met", "least_change_taken_as_resolved": "12%"}, "Young's modulus": {"bar": "missed, with an error in a change of 21% (23% among films), against a bar of 11% and 64% for predicting no change", "least_change_taken_as_resolved": "26%"}, "refractive index": {"bar": "missed, with an error in a change of 4.1% among films, against a bar of 3.5% and 19% for predicting no change", "least_change_taken_as_resolved": "7%"}, "dielectric constant κ": {"bar": "missed, with an error in a change of 37% (45% among films), against a bar of 15% and 90% for predicting no change", "least_change_taken_as_resolved": "57%"}, "Tauc gap": {"bar": "missed, with an error in a change of 23%, against a bar of 9% and 39% for predicting no change", "least_change_taken_as_resolved": "26%"}, "mean bond length": {"bar": "missed, with an error in a change of 2.7% among films, against a bar of 2% and 22% for predicting no change", "least_change_taken_as_resolved": "4%"}, "mean coordination number": {"bar": "missed, with an error in a change of 13% (15% among films), against a bar of 10% and 69% for predicting no change", "least_change_taken_as_resolved": "17%"}}}, "atoms_in_the_cell": {"Al": 29, "B": 11, "O": 60}, "density_g_per_cm3": 3.089, "youngs_modulus_gpa": 173.981, "mean_coordination": 4.525, "mean_bond_length_angstrom": 1.753, "formation_energy_ev_per_atom": -3.032, "static_dielectric_constant": 7.685, "refractive_index": 1.662, "tauc_gap_ev": 6.124, "bulk_modulus_gpa": 131.941, "shear_modulus_gpa": 67.949, "electronic_dielectric_constant": 2.725, "hse06_gap_between_levels_at_gamma_ev": 5.78, "failures": [], "structure_from_the_learned_potential": {"cubic_cell_side_angstrom": 10.009, "positions_angstrom": {"Al": [[2.959, 8.103, 8.076], [0.73, 6.332, 7.241], [4.628, 3.43, 5.744], [6.922, 6.1, 2.032], [1.324, 0.589, 7.52], [3.994, 5.004, 1.265], [6.703, 8.307, 4.959], [3.388, 5.189, 8.35], [1.926, 7.502, 5.072], [9.63, 6.45, 3.926], [5.126, 2.037, 0.788], [0.608, 8.594, 9.777], [8.733, 3.002, 5.73], [2.076, 4.815, 4.147], [6.739, 1.299, 5.05], [8.204, 7.027, 9.14], [8.082, 2.043, 8.17], [5.541, 7.237, 0.238], [6.316, 4.493, 9.431], [6.981, 3.098, 3.066], [6.922, 5.565, 4.88], [1.643, 3.417, 6.743], [1.28, 1.313, 4.56], [0.877, 9.21, 2.526], [9.936, 4.095, 1.7], [6.017, 8.997, 7.729], [3.96, 9.984, 5.877], [5.548, 6.119, 7.254], [3.883, 2.062, 8.047]], "B": [[3.192, 8.597, 0.883], [8.316, 4.825, 7.314], [7.744, 2.452, 0.772], [0.019, 1.439, 0.849], [8.704, 9.731, 8.026], [3.273, 0.493, 2.319], [2.961, 2.852, 2.768], [4.147, 7.315, 4.367], [1.384, 5.783, 9.914], [8.824, 9.746, 3.614], [8.372, 7.849, 1.726]], "O": [[7.093, 2.844, 9.488], [9.115, 7.835, 0.48], [9.554, 0.807, 7.768], [7.782, 9.743, 4.463], [8.996, 3.555, 7.644], [8.234, 3.511, 1.631], [4.277, 3.76, 7.773], [0.467, 2.548, 5.686], [3.717, 1.833, 2.112], [9.046, 6.028, 7.787], [4.316, 1.711, 6.366], [3.511, 8.46, 4.883], [6.647, 1.875, 1.679], [0.815, 5.944, 5.373], [5.471, 7.242, 4.167], [1.61, 7.833, 6.769], [2.017, 2.609, 3.646], [3.138, 6.358, 4.187], [4.252, 9.266, 7.504], [5.616, 2.6, 4.321], [7.386, 2.061, 6.514], [2.299, 0.201, 3.174], [3.213, 4.19, 2.625], [6.337, 7.63, 6.609], [5.059, 5.768, 9.091], [7.294, 5.745, 0.267], [8.11, 2.349, 4.176], [9.987, 0.425, 3.78], [7.389, 0.14, 8.072], [5.078, 3.785, 0.664], [6.58, 7.919, 9.02], [0.509, 4.894, 3.201], [3.865, 7.995, 9.862], [6.974, 4.997, 7.821], [0.666, 2.515, 1.324], [9.209, 8.526, 8.273], [0.331, 5.213, 0.429], [8.671, 6.553, 2.394], [1.909, 8.264, 1.241], [6.921, 7.877, 1.625], [2.087, 2.137, 7.918], [5.478, 5.048, 5.771], [8.0, 7.011, 4.733], [8.749, 1.535, 0.273], [1.298, 6.931, 9.089], [4.584, 1.294, 9.388], [5.703, 9.85, 5.401], [1.828, 9.426, 8.715], [8.244, 4.712, 5.786], [5.046, 6.292, 1.671], [2.068, 0.388, 5.882], [0.549, 0.169, 0.907], [0.792, 7.877, 3.769], [2.876, 3.933, 5.51], [3.764, 6.618, 7.341], [6.766, 4.848, 3.28], [8.939, 8.978, 2.487], [2.706, 5.28, 0.062], [3.906, 9.587, 1.554], [1.684, 4.875, 7.704]]}}, "structure_relaxed_by_dft": {"cubic_cell_side_angstrom": 10.002, "positions_angstrom": {"Al": [[2.947, 8.079, 8.084], [0.741, 6.323, 7.224], [4.626, 3.424, 5.735], [6.895, 6.112, 2.044], [1.329, 0.586, 7.522], [3.985, 5.006, 1.269], [6.729, 8.297, 4.965], [3.384, 5.175, 8.351], [1.942, 7.515, 5.059], [9.634, 6.451, 3.912], [5.116, 2.031, 0.809], [0.6, 8.58, 9.761], [8.738, 2.998, 5.755], [2.072, 4.827, 4.153], [6.741, 1.302, 5.08], [8.18, 7.03, 9.104], [8.087, 2.031, 8.198], [5.546, 7.246, 0.223], [6.312, 4.492, 9.441], [6.982, 3.096, 3.079], [6.933, 5.571, 4.9], [1.66, 3.406, 6.735], [1.267, 1.299, 4.556], [0.863, 9.199, 2.518], [9.927, 4.101, 1.697], [6.016, 9.003, 7.628], [3.957, 9.973, 5.909], [5.541, 6.092, 7.262], [3.892, 2.055, 8.05]], "B": [[3.177, 8.571, 0.886], [8.318, 4.817, 7.325], [7.733, 2.451, 0.776], [0.027, 1.444, 0.826], [8.703, 9.72, 8.016], [3.252, 0.488, 2.316], [2.934, 2.852, 2.767], [4.171, 7.333, 4.342], [1.376, 5.775, 9.901], [8.777, 9.768, 3.561], [8.357, 7.849, 1.699]], "O": [[7.079, 2.855, 9.49], [9.101, 7.819, 0.453], [9.559, 0.807, 7.763], [7.677, 9.766, 4.345], [8.998, 3.547, 7.657], [8.231, 3.507, 1.643], [4.276, 3.752, 7.764], [0.474, 2.544, 5.692], [3.699, 1.832, 2.11], [9.052, 6.024, 7.783], [4.303, 1.706, 6.358], [3.543, 8.487, 4.865], [6.643, 1.867, 1.693], [0.841, 5.937, 5.356], [5.499, 7.271, 4.129], [1.622, 7.825, 6.754], [1.983, 2.603, 3.64], [3.154, 6.376, 4.173], [4.224, 9.235, 7.519], [5.609, 2.569, 4.326], [7.388, 2.065, 6.537], [2.271, 0.199, 3.171], [3.195, 4.193, 2.626], [6.343, 7.559, 6.579], [5.049, 5.753, 9.092], [7.272, 5.759, 0.273], [8.107, 2.359, 4.201], [9.949, 0.422, 3.788], [7.391, 0.134, 8.08], [5.075, 3.781, 0.686], [6.56, 7.909, 8.961], [0.507, 4.9, 3.192], [3.849, 7.973, 9.858], [6.972, 4.993, 7.831], [0.666, 2.53, 1.297], [9.208, 8.509, 8.245], [0.321, 5.217, 0.429], [8.648, 6.559, 2.392], [1.887, 8.244, 1.242], [6.903, 7.893, 1.595], [2.099, 2.129, 7.916], [5.482, 5.032, 5.766], [8.029, 7.019, 4.737], [8.742, 1.545, 0.246], [1.31, 6.924, 9.067], [4.591, 1.293, 9.391], [5.782, 9.815, 5.625], [1.818, 9.41, 8.714], [8.248, 4.709, 5.792], [5.039, 6.298, 1.665], [2.064, 0.381, 5.883], [0.545, 0.17, 0.892], [0.799, 7.873, 3.759], [2.882, 3.93, 5.497], [3.757, 6.599, 7.34], [6.763, 4.852, 3.295], [8.937, 8.979, 2.453], [2.698, 5.265, 0.065], [3.89, 9.565, 1.562], [1.686, 4.863, 7.695]]}}, "run_times": ["melt and quench on the learned potential PET-MAD-S 1.6 (with VASP's single points, to correct its pressure), 6 runs (100 atoms): 2,738 to 7,703 s each on 4 vCPUs (AMD EPYC, Intel Xeon).", "r²SCAN+rVV10 relaxation in VASP, 6 runs (100 atoms): 159 to 470 s each on 16 vCPUs (AMD EPYC, Intel Xeon).", "r²SCAN response to a field in VASP, 4 runs (100 atoms): 273 to 833 s each on 16 vCPUs (AMD EPYC, Intel Xeon).", "r²SCAN+rVV10 force constants in VASP, 4 runs (100 atoms): 369 to 530 s each on 16 vCPUs (AMD EPYC, Intel Xeon).", "r²SCAN+rVV10 elastic constants in VASP, 6 runs (100 atoms): 475 to 776 s each on 16 vCPUs (AMD EPYC, Intel Xeon).", "HSE06 levels in VASP, 4 runs (100 atoms): 90 to 142 s each on 16 vCPUs (AMD EPYC, Intel Xeon).", "r²SCAN optical spectrum in VASP, 4 runs (100 atoms): 263 to 770 s each on 16 vCPUs (AMD EPYC, Intel Xeon)."]}